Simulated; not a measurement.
{"formula": "LaSc3(BO3)4", "space_group": "C2/c", "property": "Raman spectrum", "method": {"name": "harmonic modes at Γ, from force constants, Born charges and Raman tensors by perturbation theory in r²SCAN, with Placzek's formula for a powder's areas at 532 nm and 300 K, off resonance", "program": "The DFT code, with our own scripts for the modes, their symmetries and their areas", "known_error": "In our tests on 40 insulators, half of 110 measured Raman lines were met within 1.4%, and nine in ten within 7%; the line of largest area was the one that is measured strongest in 8 of 10 crystals (whose spectra we took from memory), and no efficiency was set against a measured one."}, "notes": ["Strongest means of largest area. Widths aren't calculated, and a narrow line may stand taller.", "Only a few kinds of bond are examined in naming a mode's motion, so it may also stretch others.", "The remaining notes are on the crystal's structure and ground state.", "The gap in r²SCAN is typically 20 to 30% too narrow, by our tests."], "caution": "Some of these results are doubtful; see the notes after them.", "structure": {"cell": {"a": 7.732, "b": 9.886, "c": 12.071, "beta": 105.33}, "sites": [["La", "4e", 0, 0.0372, 0.25], ["Sc", "4e", 0, 0.575, 0.25], ["Sc", "8f", 0.0487, 0.2509, 0.5258], ["B", "8f", 0.2014, 0.3056, 0.2258], ["B", "8f", 0.246, 0.025, 0.0002], ["O", "8f", 0.0684, 0.24, 0.1468], ["O", "8f", 0.0994, 0.0922, 0.9334], ["O", "8f", 0.11, 0.4062, 0.9313], ["O", "8f", 0.1634, 0.2716, 0.7061], ["O", "8f", 0.2025, 0.4428, 0.2417], ["O", "8f", 0.245, 0.1145, 0.4934]], "relaxed_in": "r²SCAN", "starting_structure": "a measured one from the Crystallography Open Database"}, "values": {"lines_allowed_by_symmetry": 60, "strongest_line_cm-1": 1247, "strongest_line_percent_of_area": 8, "strongest_line_efficiency_1e-9_per_cm_per_sr": 18, "total_efficiency_1e-9_per_cm_per_sr": 230, "lines": [{"frequency_cm-1": 46, "symmetry": "Bg", "area_percent_of_strongest": null, "kinetic_energy_and_motion": "La 67%, O 24%"}, {"frequency_cm-1": 64, "symmetry": "Ag", "area_percent_of_strongest": 38, "kinetic_energy_and_motion": "La 76%, O 20%"}, {"frequency_cm-1": 86, "symmetry": "Bg", "area_percent_of_strongest": 5, "kinetic_energy_and_motion": "La 75%"}, {"frequency_cm-1": 114, "symmetry": "Ag", "area_percent_of_strongest": 10, "kinetic_energy_and_motion": "O 49%, Sc 41%"}, {"frequency_cm-1": 133, "symmetry": "Bg", "area_percent_of_strongest": 7, "kinetic_energy_and_motion": "O 64%, Sc 17%"}, {"frequency_cm-1": 141, "symmetry": "Ag", "area_percent_of_strongest": 5, "kinetic_energy_and_motion": "O 60%, Sc 30%"}, {"frequency_cm-1": 155, "symmetry": "Bg", "area_percent_of_strongest": 4, "kinetic_energy_and_motion": "O 63%, Sc 24%"}, {"frequency_cm-1": 165, "symmetry": "Bg", "area_percent_of_strongest": 8, "kinetic_energy_and_motion": "O 61%, Sc 23%"}, {"frequency_cm-1": 167, "symmetry": "Ag", "area_percent_of_strongest": 30, "kinetic_energy_and_motion": "O 64%, Sc 23%"}, {"frequency_cm-1": 175, "symmetry": "Bg", "area_percent_of_strongest": 8, "kinetic_energy_and_motion": "O 64%, Sc 27%"}, {"frequency_cm-1": 179, "symmetry": "Ag", "area_percent_of_strongest": 5, "kinetic_energy_and_motion": "O 56%, Sc 32%"}, {"frequency_cm-1": 188, "symmetry": "Ag", "area_percent_of_strongest": 7, "kinetic_energy_and_motion": "O 67%, Sc 22%"}, {"frequency_cm-1": 193, "symmetry": "Bg", "area_percent_of_strongest": 2, "kinetic_energy_and_motion": "O 82%; turns BO₃ groups"}, {"frequency_cm-1": 229, "symmetry": "Ag", "area_percent_of_strongest": 15, "kinetic_energy_and_motion": "O 86%; shifts BO₃ groups"}, {"frequency_cm-1": 231, "symmetry": "Bg", "area_percent_of_strongest": 1, "kinetic_energy_and_motion": "O 52%, Sc 34%"}, {"frequency_cm-1": 239, "symmetry": "Ag", "area_percent_of_strongest": 19, "kinetic_energy_and_motion": "O 75%"}, {"frequency_cm-1": 241, "symmetry": "Bg", "area_percent_of_strongest": 34, "kinetic_energy_and_motion": "O 74%"}, {"frequency_cm-1": 246, "symmetry": "Bg", "area_percent_of_strongest": 2, "kinetic_energy_and_motion": "O 54%, Sc 34%"}, {"frequency_cm-1": 265, "symmetry": "Ag", "area_percent_of_strongest": 46, "kinetic_energy_and_motion": "O 61%, Sc 36%; turns BO₃ groups"}, {"frequency_cm-1": 269, "symmetry": "Bg", "area_percent_of_strongest": 3, "kinetic_energy_and_motion": "O 52%, Sc 45%"}, {"frequency_cm-1": 275, "symmetry": "Bg", "area_percent_of_strongest": 13, "kinetic_energy_and_motion": "O 71%"}, {"frequency_cm-1": 279, "symmetry": "Ag", "area_percent_of_strongest": 37, "kinetic_energy_and_motion": "O 53%, Sc 32%; shifts BO₃ groups"}, {"frequency_cm-1": 294, "symmetry": "Ag", "area_percent_of_strongest": 14, "kinetic_energy_and_motion": "O 67%, Sc 30%"}, {"frequency_cm-1": 301, "symmetry": "Bg", "area_percent_of_strongest": 46, "kinetic_energy_and_motion": "O 67%, Sc 28%; turns BO₃ groups"}, {"frequency_cm-1": 320, "symmetry": "Bg", "area_percent_of_strongest": "<1", "kinetic_energy_and_motion": "Sc 57%, O 40%"}, {"frequency_cm-1": 321, "symmetry": "Ag", "area_percent_of_strongest": 85, "kinetic_energy_and_motion": "O 78%, Sc 17%; turns BO₃ groups"}, {"frequency_cm-1": 335, "symmetry": "Bg", "area_percent_of_strongest": 86, "kinetic_energy_and_motion": "O 68%, Sc 21%; stretches Sc–O"}, {"frequency_cm-1": 337, "symmetry": "Ag", "area_percent_of_strongest": 9, "kinetic_energy_and_motion": "O 82%"}, {"frequency_cm-1": 355, "symmetry": "Ag", "area_percent_of_strongest": 6, "kinetic_energy_and_motion": "O 68%, Sc 21%; stretches Sc–O"}, {"frequency_cm-1": 361, "symmetry": "Bg", "area_percent_of_strongest": 78, "kinetic_energy_and_motion": "O 64%, Sc 30%; stretches Sc–O"}, {"frequency_cm-1": 376, "symmetry": "Ag", "area_percent_of_strongest": 68, "kinetic_energy_and_motion": "O 65%, Sc 28%; stretches Sc–O"}, {"frequency_cm-1": 379, "symmetry": "Bg", "area_percent_of_strongest": 35, "kinetic_energy_and_motion": "O 60%, Sc 31%; stretches Sc–O"}, {"frequency_cm-1": 385, "symmetry": "Bg", "area_percent_of_strongest": 45, "kinetic_energy_and_motion": "O 55%, Sc 38%; stretches Sc–O"}, {"frequency_cm-1": 422, "symmetry": "Ag", "area_percent_of_strongest": 54, "kinetic_energy_and_motion": "O 72%, Sc 24%; stretches Sc–O"}, {"frequency_cm-1": 444, "symmetry": "Ag", "area_percent_of_strongest": 9, "kinetic_energy_and_motion": "O 70%, Sc 23%; stretches Sc–O"}, {"frequency_cm-1": 447, "symmetry": "Bg", "area_percent_of_strongest": 6, "kinetic_energy_and_motion": "O 70%, Sc 16%; stretches Sc–O"}, {"frequency_cm-1": 583, "symmetry": "Bg", "area_percent_of_strongest": 4, "kinetic_energy_and_motion": "O 87%; bends BO₃ groups"}, {"frequency_cm-1": 599, "symmetry": "Ag", "area_percent_of_strongest": 2, "kinetic_energy_and_motion": "O 87%; bends BO₃ groups"}, {"frequency_cm-1": 602, "symmetry": "Bg", "area_percent_of_strongest": 10, "kinetic_energy_and_motion": "O 87%; bends BO₃ groups"}, {"frequency_cm-1": 611, "symmetry": "Ag", "area_percent_of_strongest": 11, "kinetic_energy_and_motion": "O 86%; bends BO₃ groups"}, {"frequency_cm-1": 631, "symmetry": "Bg", "area_percent_of_strongest": 2, "kinetic_energy_and_motion": "O 85%; bends BO₃ groups"}, {"frequency_cm-1": 649, "symmetry": "Ag", "area_percent_of_strongest": 10, "kinetic_energy_and_motion": "O 91%; bends BO₃ groups"}, {"frequency_cm-1": 650, "symmetry": "Bg", "area_percent_of_strongest": 11, "kinetic_energy_and_motion": "O 87%; bends BO₃ groups"}, {"frequency_cm-1": 662, "symmetry": "Ag", "area_percent_of_strongest": 7, "kinetic_energy_and_motion": "O 82%, B 17%; bends BO₃ groups"}, {"frequency_cm-1": 719, "symmetry": "Bg", "area_percent_of_strongest": 7, "kinetic_energy_and_motion": "B 71%, O 28%; bends BO₃ groups"}, {"frequency_cm-1": 723, "symmetry": "Ag", "area_percent_of_strongest": 6, "kinetic_energy_and_motion": "B 70%, O 29%; bends BO₃ groups"}, {"frequency_cm-1": 739, "symmetry": "Bg", "area_percent_of_strongest": 7, "kinetic_energy_and_motion": "B 72%, O 27%; bends BO₃ groups"}, {"frequency_cm-1": 741, "symmetry": "Ag", "area_percent_of_strongest": 4, "kinetic_energy_and_motion": "B 71%, O 29%; bends BO₃ groups"}, {"frequency_cm-1": 964, "symmetry": "Ag", "area_percent_of_strongest": 3, "kinetic_energy_and_motion": "O 100%; stretches B–O symmetrically"}, {"frequency_cm-1": 969, "symmetry": "Bg", "area_percent_of_strongest": "<1", "kinetic_energy_and_motion": "O 99%; stretches B–O symmetrically"}, {"frequency_cm-1": 977, "symmetry": "Bg", "area_percent_of_strongest": 3, "kinetic_energy_and_motion": "O 99%; stretches B–O symmetrically"}, {"frequency_cm-1": 991, "symmetry": "Ag", "area_percent_of_strongest": 9, "kinetic_energy_and_motion": "O 99%; stretches B–O symmetrically"}, {"frequency_cm-1": 1221, "symmetry": "Bg", "area_percent_of_strongest": 14, "kinetic_energy_and_motion": "B 73%, O 27%; stretches B–O antisymmetrically"}, {"frequency_cm-1": 1226, "symmetry": "Ag", "area_percent_of_strongest": 38, "kinetic_energy_and_motion": "B 73%, O 27%; stretches B–O antisymmetrically"}, {"frequency_cm-1": 1241, "symmetry": "Ag", "area_percent_of_strongest": 3, "kinetic_energy_and_motion": "B 75%, O 25%; stretches B–O antisymmetrically"}, {"frequency_cm-1": 1247, "symmetry": "Bg", "area_percent_of_strongest": 100, "kinetic_energy_and_motion": "B 75%, O 25%; stretches B–O antisymmetrically"}, {"frequency_cm-1": 1260, "symmetry": "Ag", "area_percent_of_strongest": 54, "kinetic_energy_and_motion": "B 75%, O 25%; stretches B–O antisymmetrically"}, {"frequency_cm-1": 1262, "symmetry": "Bg", "area_percent_of_strongest": 1, "kinetic_energy_and_motion": "B 73%, O 26%; stretches B–O antisymmetrically"}, {"frequency_cm-1": 1309, "symmetry": "Ag", "area_percent_of_strongest": 62, "kinetic_energy_and_motion": "B 73%, O 27%; stretches B–O antisymmetrically"}, {"frequency_cm-1": 1322, "symmetry": "Bg", "area_percent_of_strongest": 33, "kinetic_energy_and_motion": "B 71%, O 29%; stretches B–O antisymmetrically"}], "optical_modes_by_where_symmetry_allows_them": {"Raman": "29Ag + 31Bg", "infrared": "28Au + 29Bu"}, "mean_electronic_permittivity": 3.5}, "ground_state": {"method": "r²SCAN", "program": "dft", "energy_above_hull_meV_per_atom": 0, "magnetic_order": "none"}, "notes_on_the_results": {"notes": ["Its lines under 50 cm⁻¹ aren't counted among the strongest, in the shares or in the efficiencies. They lie close to the laser's own line, and their areas go nearly as the inverse square of an unsure frequency. As calculated, and in percent of the strongest line above 50 cm⁻¹, the area is 5 at 46 cm⁻¹.", "The line at 335 cm⁻¹ is 86% as strong as the strongest, so a small error could make them change places.", "In the vibration at 1247 cm⁻¹, with the largest move of an atom taken as 0.1 Å, the first-order changes of length include −0.13 to +0.13 Å for B–O (1.37 to 1.38 Å long) and −0.02 to +0.02 Å for Sc–O (2.04 to 2.14 Å long, and changing most at 2.11).", "For the three strongest lines above 50 cm⁻¹, the sites with at least 15% of the kinetic energy are: B2 (72%) in the Bg line at 1247 cm⁻¹; O3 (30%) in the Bg line at 335 cm⁻¹; O4 (26%) and O1 (18%) in the Ag line at 321 cm⁻¹. An element's sites are numbered in the structure's order.", "A separate calculation of its harmonic spectrum, by frozen waves, found no imaginary mode at its own wavevectors."]}, "run_times": {"this_property": ["r²SCAN DFPT Γ-point phonons, permittivity and Born charges with their ground state (40 atoms, 24 k-points, further k-points of its own for the field's response): 1.8 min on 16 vCPUs (AMD EPYC).", "r²SCAN DFPT Raman tensors and χ⁽²⁾ with their ground state (40 atoms, 18 k-points, further k-points of its own for the field's response): 2.7 min on 16 vCPUs (Intel Xeon).", "Together these used 71 vCPU-minutes."]}}